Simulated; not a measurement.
{"formula": "NaTlIn2I8", "space_group": "I-4m2", "property": "relaxed structure and formation energy", "method": {"name": "r²SCAN+rVV10", "program": "our DFT code"}, "notes": ["A learned potential took the relaxation's first steps, and DFT finished it. No distortion of lower symmetry was looked for, except any that an order of spins or orbitals brings, so the crystal may be unstable against one.", "The values with spin–orbit coupling rest on a further run, with no atom moved. All the others leave it out. In our tests on six compounds, our DFT code and VASP differed by 0.01 eV per atom on average in the coupling's effect on the formation energy.", "The hull is built from a list of measured and predicted phases of these elements, in the same method. Most of those were relaxed by a learned potential and then loosely by DFT, which in a few left the potential's cell as it was.", "Without spin–orbit coupling, which lowers free atoms of Tl, Pb, Bi and Po, the cohesive energy is too high.", "A label such as In1 counts that element's sites, in the structure's order.", "The formation energy is relative to bcc Na, hcp Tl, fcc In and solid I₂.", "Our list of phases has no other structure of this formula, so none was compared.", "Without spin–orbit coupling, the gap in r²SCAN+rVV10 of a halide of Tl or Pb is typically about 10% too narrow.", "With spin–orbit coupling a gap in r²SCAN+rVV10 is usually too narrow, so it needn't be nearer the real one than the gap without."], "structure": {"cell": {"a": 10.947, "c": 9.338}, "sites": [["Na", "2a", 0, 0, 0], ["Tl", "2c", 0, 0.5, 0.25], ["In", "2b", 0, 0, 0.5], ["In", "2d", 0, 0.5, 0.75], ["I", "8i", 0.1903, 0, 0.6881], ["I", "8i", 0.3045, 0, 0.0685]], "relaxed_in": "r²SCAN+rVV10", "before_relaxation": {"source": "a calculated one from the Alexandria database", "space_group": "I-4m2", "cell": {"a": 11.963, "c": 9.022}, "sites": [["Na", "2a", 0, 0, 0], ["Tl", "2c", 0, 0.5, 0.25], ["In", "2b", 0, 0, 0.5], ["In", "2d", 0, 0.5, 0.75], ["I", "8i", 0.1764, 0, 0.6984], ["I", "8i", 0.3164, 0, 0.065]]}}, "values": {"formation_energy_eV_per_atom": -0.715, "energy_above_hull_meV_per_atom": 68, "cohesive_energy_eV_per_atom": 2.42, "band_gap_eV": 2.44, "gap_is_direct": false, "least_direct_gap_eV": 2.64, "density_g_per_cm3": 4.37, "volume_Å3_per_atom": 46.63, "magnetic_order": "none", "formation_energy_with_spin_orbit_eV_per_atom": -0.691, "band_gap_with_spin_orbit_eV": 2.25, "least_direct_gap_with_spin_orbit_eV": 2.25, "dimensions_of_bonding": 3, "is_polar": false, "nearest_neighbours_Å": {"In–I": 2.73, "Na–I": 3.39, "Tl–I": 3.44}, "neighbours": {"Na": "8 I (4 at 3.39 and 4 at 3.58 Å) [distorted NaI₈ triangular dodecahedron]", "Tl": "8 I (4 at 3.44 and 4 at 3.66 Å)", "In1": "4 I at 2.73 Å [InI₄ tetrahedron, angles 100 to 115°]", "In2": "4 I at 2.73 Å [InI₄ tetrahedron, angles 103 to 113°]", "I1": "1 In at 2.73 Å, 1 Tl at 3.44 Å and 1 Na at 3.58 Å", "I2": "1 In at 2.73 Å, 1 Na at 3.39 Å and 1 Tl at 3.66 Å"}, "lowest_mixture_of_other_formulas": [{"formula": "TlInI4", "space_group": "P2_1/c", "share_of_atoms": 0.5, "formation_energy_eV_per_atom": -0.666, "structure_is_by_analogy": true}, {"formula": "InI3", "space_group": "C2/m", "share_of_atoms": 0.333, "formation_energy_eV_per_atom": -0.614, "structure_is_by_analogy": true}, {"formula": "NaI", "space_group": "Fm-3m", "share_of_atoms": 0.167, "formation_energy_eV_per_atom": -1.472, "structure_is_from": "the Materials Project"}], "energy_above_that_mixture_meV_per_atom": 68}, "notes_on_the_results": {"notes": ["Through its 8 I, Na shares edges with 4 Tl and 2 In, and corners with 4 In. Through its 8 I, Tl shares edges with 4 Na and 2 In, and corners with 4 In. Through its 4 I, In1 shares edges with 2 Na, and corners with 4 Tl. Through its 4 I, In2 shares edges with 2 Tl, and corners with 4 Na.", "No moments survive from a start with parallel spins.", "The band gap is indirect, from the zone-boundary point k = (0.5, 0.5, 0.5) to Γ. The least direct gap lies at the zone-boundary point k = (0.5, 0.5, 0.5). Here k is in the reciprocal axes of the conventional cell."], "on_the_method": {"known_error": "On compounds with a large volume per atom in our tests, it missed measured formation enthalpies by 0.06 eV per atom and volumes by 1.7% on average. Its competing phases and elements may have used any of our builds. Put on one zero, their energies agreed within 0.13 meV per atom in nine of ten, but about one magnetic run in fifty ended in another state."}}, "run_times": {"relaxation_and_ground_state": ["The learned potential PET-MAD, first guess at the structure, which DFT may not use (12 atoms): 19 s on 4 vCPUs (Intel Xeon).", "Our DFT code, r²SCAN+rVV10 single point, 2 runs (12 atoms, 3×3×3 k-mesh): 23 s and 63 s (spin-polarised) on 4 vCPUs (Intel Xeon).", "Our DFT code, r²SCAN+rVV10 relaxation, 2 runs (12 atoms): 5 s (4×4×4 k-mesh, 2 steps) and 10 s (3×3×3 k-mesh, 8 steps) on 16 vCPUs (AMD EPYC).", "Our DFT code, r²SCAN+rVV10 single point with band energies (12 atoms, 3×3×3 k-mesh, bands at 25 k-points): 6 s on 16 vCPUs (AMD EPYC).", "Our DFT code, r²SCAN+rVV10 single point with band energies (12 atoms, 3×3×3 k-mesh, bands at 13 k-points): 35 s on 4 vCPUs (Intel Xeon).", "Our DFT code, r²SCAN+rVV10+SOC single point with band energies, 2 runs (12 atoms, 3×3×3 k-mesh): 10 s (with a search for the band edges over many further k-points) and 26 s (bands at 7 k-points) on 16 vCPUs.", "Together these used 25 vCPU-minutes."]}}